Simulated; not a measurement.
{"material": "amorphous P₀.₅Sc₀.₅O₁.₇₁N₀.₁₉ on 4H-SiC", "family": "amorphous insulators on GaN and silicon carbide", "design": {"channel": "4H-SiC", "host": "P", "guest": "Sc", "share": 0.5, "nitrogen": 0.1}, "what": "one cell of amorphous P₀.₅Sc₀.₅O₁.₇₁N₀.₁₉", "formula": "Sc19N8O64P19", "method": "Quenched from the melt with the learned potential PET-MAD, which also gave the vibrations, and relaxed with its cell in r²SCAN (our DFT code). The gap with vibrations is from one snapshot, so its difference from the gap at rest is noisy. A gap is at Γ. It passes over one filled level for every 20 anions, and up to as many empty ones that are spread over fewer than ten atoms. The optical permittivity is from r²SCAN in VASP.", "check_against_measurements": {"summary": "Barriers for holes were compared with 18 photoemission values from three groups, mostly of simple oxides on GaN. A change of insulator within one group's values was 0.63 eV off, against 1.03 eV for predicting no change, but among the metal oxides alone it was hardly better than predicting no change. Barriers for electrons failed the same check (1.6 eV off, no better than no change), and oxynitrides, the interface's own dipole and the other properties are unchecked.", "properties": {"barrier for holes": {"bar": "missed, with an error in a change of 0.63 eV, where 0.5 was allowed and predicting no change gives 1.03", "least_change_taken_as_resolved": "0.65 eV"}}, "failed": {"barrier for electrons": "an error in a change of 1.63 eV, against a bar of 0.50 and 1.60 for predicting no change"}}, "known_limit": "Against 12 measured cases on GaN and SiC, ten of this method's conduction edges were within about 0.8 eV, as often high as low. MgO's was about 3 eV too low, and that of an oxide of Al and Ti 1.5 eV too high. So a change in the barrier for electrons between insulators was no better than predicting none.", "caveats": ["By our own rule, a cell is partly crystallised if its cations' strongest Bragg peak is over half a perfect crystal's. Glassy ones have 0.15 to 0.4 of it, and some lie between.", "The hybrid's gaps of these glasses can miss those of real films by about 2 eV either way. Silica's is 9.9 eV against a measured 8.9 (Afanas'ev and Stesmans, 2000), and MgO's barriers on GaN are 2.3 eV for holes and 0.1 for electrons, against a measured 1.2 and 2.8 (Supardan and colleagues, 2019)."], "quench_ps": 13.8, "partly_crystallised": false, "density_g_cm3": 2.812, "optical_permittivity_zz": 2.973, "gap_ev": {"r2scan": 4.549, "hse06": 5.795, "dielectric_dependent_pbe0": 7.455, "dielectric_dependent_pbe0_with_vibrations": 7.618}, "cations": {"P": {"anions_around": 4.0, "median_bond_angstrom": 1.555}, "Sc": {"anions_around": 6.105, "median_bond_angstrom": 2.133}}, "largest_force_left_ev_angstrom": 0.034, "structure_from_learned_potential": {"lattice_angstrom": [[11.556, 0.0, 0.0], [0.0, 11.556, 0.0], [0.0, 0.0, 11.556]], "sites_fractional": [["P", 0.5044, 0.3191, 0.8988], ["O", 0.6381, 0.9666, 0.2237], ["O", 0.0654, 0.7244, 0.1458], ["Sc", 0.0013, 0.8067, 0.0004], ["O", 0.6909, 0.1562, 0.1341], ["Sc", 0.7503, 0.2171, 0.9825], ["O", 0.4673, 0.0757, 0.6632], ["O", 0.7121, 0.5562, 0.2381], ["O", 0.4166, 0.8035, 0.1558], ["O", 0.818, 0.9568, 0.5013], ["O", 0.9056, 0.9613, 0.0821], ["O", 0.5258, 0.6534, 0.3162], ["O", 0.5499, 0.7802, 0.7516], ["Sc", 0.3817, 0.9562, 0.5644], ["O", 0.6143, 0.237, 0.6773], ["P", 0.2704, 0.7307, 0.9056], ["O", 0.7282, 0.5834, 0.973], ["Sc", 0.792, 0.8701, 0.1954], ["O", 0.572, 0.2, 0.9186], ["O", 0.7317, 0.7792, 0.8739], ["Sc", 0.2672, 0.2944, 0.8624], ["O", 0.4389, 0.597, 0.0767], ["O", 0.6941, 0.6112, 0.7416], ["Sc", 0.5894, 0.0844, 0.7781], ["O", 0.0883, 0.4931, 0.4827], ["P", 0.1243, 0.2121, 0.6959], ["N", 0.4099, 0.7647, 0.934], ["P", 0.737, 0.2844, 0.6758], ["O", 0.9079, 0.8971, 0.3155], ["Sc", 0.0862, 0.5578, 0.865], ["O", 0.9986, 0.7149, 0.8524], ["N", 0.6045, 0.7546, 0.058], ["O", 0.7862, 0.2666, 0.8007], ["Sc", 0.7687, 0.4575, 0.8519], ["Sc", 0.8289, 0.5308, 0.1153], ["O", 0.9376, 0.1707, 0.0044], ["P", 0.7935, 0.928, 0.6338], ["P", 0.8153, 0.3081, 0.4542], ["O", 0.1407, 0.0807, 0.703], ["O", 0.1722, 0.4122, 0.9519], ["O", 0.7947, 0.0498, 0.9172], ["O", 0.0077, 0.5422, 0.0473], ["P", 0.4697, 0.7244, 0.0648], ["N", 0.7601, 0.7901, 0.6496], ["O", 0.597, 0.1465, 0.3311], ["Sc", 0.0019, 0.3422, 0.9722], ["P", 0.6002, 0.093, 0.2041], ["O", 0.0616, 0.2398, 0.5836], ["O", 0.8208, 0.3751, 0.024], ["O", 0.4791, 0.0946, 0.1543], ["P", 0.4595, 0.8619, 0.8365], ["P", 0.1617, 0.2641, 0.2128], ["O", 0.1786, 0.5398, 0.1926], ["P", 0.5672, 0.2821, 0.3567], ["O", 0.6975, 0.0042, 0.6733], ["N", 0.2537, 0.68, 0.7776], ["P", 0.6808, 0.7419, 0.7521], ["O", 0.5254, 0.3384, 0.2528], ["N", 0.8075, 0.2366, 0.5689], ["O", 0.1927, 0.8346, 0.9419], ["O", 0.5442, 0.9481, 0.8872], ["Sc", 0.2036, 0.9891, 0.8392], ["Sc", 0.009, 0.4061, 0.3538], ["O", 0.1895, 0.1404, 0.1771], ["O", 0.0525, 0.323, 0.1646], ["O", 0.9072, 0.9406, 0.6981], ["O", 0.0163, 0.9816, 0.9106], ["O", 0.951, 0.5982, 0.624], ["Sc", 0.1409, 0.1362, 0.465], ["P", 0.9149, 0.0416, 0.9741], ["N", 0.833, 0.7401, 0.0742], ["O", 0.6, 0.4084, 0.8943], ["O", 0.2721, 0.1311, 0.9314], ["O", 0.0806, 0.2579, 0.8123], ["O", 0.9683, 0.5497, 0.2493], ["Sc", 0.7825, 0.5636, 0.5787], ["O", 0.1442, 0.2745, 0.3469], ["P", 0.9389, 0.9132, 0.441], ["P", 0.0639, 0.5937, 0.1609], ["O", 0.2732, 0.3288, 0.1746], ["P", 0.6555, 0.638, 0.3257], ["N", 0.3534, 0.9076, 0.7693], ["P", 0.0762, 0.5517, 0.598], ["O", 0.2324, 0.6276, 0.9796], ["O", 0.6928, 0.3295, 0.3928], ["O", 0.688, 0.6017, 0.449], ["O", 0.7358, 0.4201, 0.6713], ["Sc", 0.3051, 0.4795, 0.072], ["O", 0.7012, 0.7648, 0.3074], ["O", 0.9427, 0.4591, 0.8549], ["Sc", 0.5201, 0.8332, 0.2983], ["O", 0.3142, 0.7888, 0.5753], ["O", 0.1395, 0.8536, 0.6962], ["O", 0.1409, 0.673, 0.5895], ["N", 0.4024, 0.335, 0.9911], ["Sc", 0.978, 0.7808, 0.6869], ["O", 0.9005, 0.2631, 0.3643], ["O", 0.4345, 0.308, 0.7824], ["P", 0.7204, 0.715, 0.0006], ["O", 0.2494, 0.2661, 0.6851], ["O", 0.4672, 0.9106, 0.4301], ["P", 0.2269, 0.7562, 0.6652], ["O", 0.4929, 0.2827, 0.4652], ["O", 0.0303, 0.0068, 0.4513], ["O", 0.8603, 0.4356, 0.4691], ["Sc", 0.4146, 0.2233, 0.6092], ["O", 0.1223, 0.4879, 0.7008], ["O", 0.2984, 0.1051, 0.5105], ["Sc", 0.3476, 0.1824, 0.0839], ["O", 0.9687, 0.8041, 0.5052]]}, "structure_after_r2scan": {"lattice_angstrom": [[11.38, 0.1, 0.072], [0.1, 11.698, -0.004], [0.072, -0.004, 11.438]], "sites_fractional": [["P", 0.5048, 0.3148, 0.8992], ["O", 0.6391, 0.9678, 0.229], ["O", 0.0648, 0.7259, 0.146], ["Sc", 0.9972, 0.8096, 0.9987], ["O", 0.69, 0.154, 0.1316], ["Sc", 0.7407, 0.2295, 0.9808], ["O", 0.4656, 0.0778, 0.6738], ["O", 0.7057, 0.5581, 0.2416], ["O", 0.4093, 0.8036, 0.161], ["O", 0.8184, 0.9458, 0.4898], ["O", 0.8832, 0.9607, 0.0699], ["O", 0.5186, 0.6599, 0.3231], ["O", 0.5492, 0.7783, 0.75], ["Sc", 0.381, 0.9598, 0.5727], ["O", 0.6227, 0.2286, 0.6843], ["P", 0.2688, 0.731, 0.9085], ["O", 0.7222, 0.5834, 0.9739], ["Sc", 0.789, 0.8653, 0.1962], ["O", 0.5617, 0.1916, 0.9195], ["O", 0.7314, 0.7757, 0.8732], ["Sc", 0.267, 0.2991, 0.8607], ["O", 0.4387, 0.5989, 0.0819], ["O", 0.6942, 0.6089, 0.7424], ["Sc", 0.5986, 0.0762, 0.7822], ["O", 0.0971, 0.4953, 0.482], ["P", 0.1276, 0.2097, 0.6942], ["N", 0.4092, 0.7641, 0.9372], ["P", 0.742, 0.2844, 0.6766], ["O", 0.9184, 0.8899, 0.3046], ["Sc", 0.0872, 0.5589, 0.8679], ["O", 0.9974, 0.7165, 0.852], ["N", 0.6031, 0.7565, 0.064], ["O", 0.7977, 0.273, 0.8002], ["Sc", 0.7701, 0.4606, 0.8496], ["Sc", 0.826, 0.5317, 0.1173], ["O", 0.9263, 0.1688, 0.0017], ["P", 0.7913, 0.92, 0.6237], ["P", 0.82, 0.3099, 0.451], ["O", 0.1453, 0.0804, 0.7047], ["O", 0.1705, 0.4147, 0.953], ["O", 0.7832, 0.0589, 0.9014], ["O", 0.005, 0.5463, 0.0487], ["P", 0.4669, 0.7251, 0.0702], ["N", 0.7626, 0.7831, 0.6453], ["O", 0.601, 0.149, 0.3337], ["Sc", 0.9994, 0.3396, 0.9692], ["P", 0.6013, 0.0928, 0.207], ["O", 0.0657, 0.2358, 0.5804], ["O", 0.8232, 0.3782, 0.0255], ["O", 0.4769, 0.0935, 0.1612], ["P", 0.4599, 0.8603, 0.8399], ["P", 0.1622, 0.2665, 0.2128], ["O", 0.1738, 0.5383, 0.1974], ["P", 0.5704, 0.2832, 0.3565], ["O", 0.6879, 0.9923, 0.6579], ["N", 0.2549, 0.6812, 0.7798], ["P", 0.6818, 0.7386, 0.7502], ["O", 0.526, 0.3369, 0.2498], ["N", 0.8129, 0.2387, 0.5661], ["O", 0.1891, 0.8348, 0.9451], ["O", 0.547, 0.9419, 0.8905], ["Sc", 0.2012, 0.9911, 0.8438], ["Sc", 0.0142, 0.4131, 0.3527], ["O", 0.1912, 0.1426, 0.1825], ["O", 0.0515, 0.3232, 0.1621], ["O", 0.9043, 0.9367, 0.6898], ["O", 0.0085, 0.9833, 0.9061], ["O", 0.9539, 0.5966, 0.6242], ["Sc", 0.1425, 0.1342, 0.4558], ["P", 0.9011, 0.0438, 0.9652], ["N", 0.8329, 0.7355, 0.0743], ["O", 0.6127, 0.3891, 0.9086], ["O", 0.2698, 0.1359, 0.9317], ["O", 0.0797, 0.2584, 0.8103], ["O", 0.9623, 0.5559, 0.2526], ["Sc", 0.7834, 0.56, 0.5784], ["O", 0.1471, 0.2815, 0.3477], ["P", 0.9459, 0.9072, 0.4322], ["P", 0.0601, 0.5976, 0.1626], ["O", 0.2737, 0.329, 0.1722], ["P", 0.6499, 0.6402, 0.3311], ["N", 0.3527, 0.9083, 0.7739], ["P", 0.0828, 0.5525, 0.5988], ["O", 0.2317, 0.6286, 0.9833], ["O", 0.6969, 0.3311, 0.3887], ["O", 0.6813, 0.6014, 0.4548], ["O", 0.7294, 0.4185, 0.6699], ["Sc", 0.3049, 0.4811, 0.0748], ["O", 0.6986, 0.764, 0.3128], ["O", 0.9436, 0.4619, 0.8538], ["Sc", 0.5162, 0.8373, 0.3027], ["O", 0.3199, 0.7896, 0.5771], ["O", 0.1394, 0.8541, 0.6963], ["O", 0.1448, 0.6732, 0.5916], ["N", 0.4008, 0.3368, 0.9911], ["Sc", 0.9796, 0.7779, 0.6823], ["O", 0.9088, 0.2673, 0.36], ["O", 0.4398, 0.3184, 0.78], ["P", 0.7189, 0.7133, 0.0014], ["O", 0.2527, 0.2644, 0.6846], ["O", 0.471, 0.9172, 0.437], ["P", 0.2297, 0.7575, 0.6664], ["O", 0.4969, 0.2875, 0.4672], ["O", 0.0329, 0.0032, 0.4451], ["O", 0.8628, 0.4365, 0.4679], ["Sc", 0.4196, 0.223, 0.6115], ["O", 0.1298, 0.4887, 0.7021], ["O", 0.2998, 0.1066, 0.5092], ["Sc", 0.3498, 0.1832, 0.0821], ["O", 0.9783, 0.8003, 0.4981]]}, "run_times": ["r²SCAN and HSE06 on the channel's crystal in our DFT code (8 atoms): 8 s on 16 vCPUs (Intel Xeon).", "melt, quench and vibrations of the glass with PET-MAD, 6 runs (110 atoms): 1,606 to 2,238 s each on 4 vCPUs (AMD EPYC).", "r²SCAN relaxation of the glass in our DFT code, 6 runs (110 atoms): 210 to 949 s each on 16 vCPUs (AMD EPYC).", "levels of the glass in our DFT code, once with HSE06 and twice with dielectric-dependent PBE0, 6 runs (110 atoms): 282 to 519 s each on 16 vCPUs (AMD EPYC, Intel Xeon).", "melt and quench of the insulator on the channel with PET-MAD, 10 runs (284 atoms): 813 to 2,156 s each on 16 vCPUs (AMD EPYC, Intel Xeon).", "r²SCAN relaxation of the stack in our DFT code, 10 runs (380 atoms): 261 to 883 s each on 16 vCPUs (AMD EPYC, Intel Xeon)."]}